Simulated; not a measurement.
{"material": "amorphous C₇₆H₁₃Si₁₁ at 2.675 g/cm³", "nominal_atomic_percent": {"C": 76.0, "H": 13.0, "Si": 11.0}, "how_its_cells_were_made": "Learned potentials (NEPs) cooled 6 melts of about 108 atoms (starting temperature 4000 K) at 35 to 140 K/ps, at the stated density. Of several coolings of each, the amorphous one of lowest energy was annealed by the learned potential PET-MAD. The amorphous ones were 3 from NEP89. VASP, in r²SCAN+rVV10 without spin, then relaxed each glass's atoms at 0 K. Springs hindered gas molecules from forming while it was hot. The density is an input. So fast a quench leaves far more dangling bonds than a real film has, and the composition may really crystallise or unmix.", "cell": "Number 3 of 3. One cell's values scatter about the glass's.", "atoms_in_the_cell": {"C": 82, "H": 14, "Si": 12}, "structure": {"method": "A learned potential's quench, last relaxed in r²SCAN+rVV10 by our DFT code.", "cubic_cell_side_angstrom": 9.395, "positions_angstrom": {"C": [[4.01, 8.5, 6.2], [4.88, 6.61, 7.89], [1.08, 6.57, 5.33], [5.45, 6.04, 3.04], [2.21, 3.01, 2.92], [1.41, 4.01, 7.31], [9.24, 5.18, 3.04], [6.83, 7.73, 1.99], [8.57, 3.29, 8.23], [6.49, 2.99, 0.01], [5.44, 3.8, 4.22], [2.9, 0.08, 5.99], [0.16, 0.58, 3.23], [5.48, 5.97, 5.51], [1.9, 6.56, 7.67], [3.22, 6.91, 4.28], [5.73, 0.72, 6.73], [3.55, 4.91, 6.66], [6.7, 8.14, 9.01], [4.48, 4.19, 8.77], [0.95, 6.23, 2.84], [1.85, 5.74, 1.68], [7.8, 2.17, 2.87], [5.16, 3.2, 3.02], [5.45, 5.37, 1.77], [8.16, 9.3, 3.42], [8.67, 8.59, 5.67], [9.38, 4.18, 7.49], [0.84, 2.98, 2.7], [8.29, 8.07, 6.86], [2.15, 6.96, 0.86], [4.37, 6.14, 6.5], [8.93, 4.76, 4.5], [7.03, 7.37, 4.36], [5.17, 5.26, 4.28], [2.54, 0.13, 4.38], [0.09, 5.69, 5.57], [1.91, 7.25, 6.37], [1.12, 4.66, 0.9], [7.31, 3.81, 8.63], [9.26, 2.07, 3.29], [6.37, 7.36, 0.7], [1.05, 0.3, 4.38], [7.98, 8.33, 4.48], [1.69, 6.83, 4.04], [2.28, 5.14, 7.46], [8.85, 5.34, 6.91], [0.81, 9.31, 7.68], [8.08, 8.99, 9.12], [7.16, 1.07, 3.71], [6.83, 5.05, 8.21], [5.23, 8.75, 6.79], [5.7, 6.09, 0.65], [0.56, 9.14, 5.49], [3.97, 5.83, 3.61], [5.08, 3.3, 0.43], [1.59, 8.77, 6.48], [5.7, 0.69, 3.5], [6.76, 1.65, 0.14], [8.9, 1.91, 8.44], [7.91, 1.09, 8.99], [0.75, 1.34, 7.87], [0.2, 4.06, 1.97], [5.02, 2.97, 6.56], [4.86, 4.03, 1.78], [7.85, 8.68, 2.13], [7.13, 7.13, 6.85], [4.61, 1.69, 6.6], [7.61, 5.81, 7.37], [6.37, 7.13, 3.13], [0.58, 0.19, 1.75], [6.57, 6.77, 5.54], [3.17, 1.38, 6.73], [9.05, 8.46, 8.04], [6.05, 3.27, 5.47], [5.44, 5.48, 8.72], [4.32, 3.87, 7.34], [3.43, 7.18, 5.84], [8.7, 8.99, 1.14], [5.97, 7.72, 7.68], [2.57, 8.12, 3.66], [4.96, 1.76, 2.74]], "H": [[0.89, 1.1, 1.22], [0.38, 7.08, 2.43], [5.58, 9.17, 2.94], [6.23, 0.93, 7.67], [7.38, 3.16, 3.03], [8.32, 5.65, 2.67], [3.24, 4.56, 5.66], [8.69, 3.71, 1.49], [0.43, 5.04, 0.15], [7.72, 1.94, 1.82], [5.23, 0.47, 4.46], [7.84, 4.82, 4.58], [6.67, 4.09, 5.85], [8.86, 6.45, 0.19]], "Si": [[3.31, 7.23, 8.8], [2.21, 8.53, 1.85], [3.17, 1.5, 3.2], [9.2, 2.87, 5.03], [2.51, 1.6, 8.58], [3.14, 4.6, 2.45], [0.66, 7.06, 8.96], [7.13, 1.71, 5.5], [3.61, 9.34, 0.25], [2.51, 3.93, 9.07], [1.58, 2.41, 6.42], [5.11, 1.46, 0.88]]}}, "density": {"method": "It's an input.", "g_per_cm3": 2.68}, "pressure": {"method": "The static pressure at that density, in r²SCAN+rVV10 by our DFT code.", "known_error": "It was within 1.5 GPa of VASP's in 19 films. It depends on the quench, and isn't a prediction of a deposited film's stress.", "gpa": 9.0}, "thermal_conductivity": {"method": "Calculated by the harmonic theory of Allen and Feldman, in r²SCAN+rVV10 without spin, by our plane-wave PAW DFT code. That relaxed the cell's atoms again at its volume, to 0.003 eV/Å, and found its force constants by perturbation theory, at 500 eV and the k-point (¼, ¼, ¼). They were interpolated to 4×4×4 wavevectors. The long-ranged forces of the Born charges are left out in this cell, where the filled and empty levels at that k-point, which may be a defect's, lie within 0.5 eV, and the levels there are smeared by 0.05 eV. A mode's diffusivity sums its couplings to the others by the heat flux, and we gave that sum's delta function a Gaussian's standard deviation of 2.6 meV, which is four spacings of the lower half of the modes. The modes have Bose–Einstein statistics, and the structure is frozen at every temperature. Anharmonicity, the long free paths of sound waves, any electrons' heat and a film's interfaces are left out.", "known_error": "It failed its check, and can read far too low. For 17 films of silicon nitride, silicon and carbon at room temperature, it gave a median 0.7 of the measured value, and 0.4 to 1.0 for eight in ten. It told them apart no better than one constant does. Hydrogenated silicon came out at a third of the measured value, and a bulk diamond-like carbon at under a tenth. Three carbon films read 0.8 to 1.5 at room temperature, and 0.4 to 0.9 at 100 K.", "cautions": ["Some of these results are doubtful; see the notes after them."], "at_300_k_w_per_m_k": 1.49, "along_x_y_and_z_at_300_k_w_per_m_k": [1.34, 1.61, 1.51], "by_temperature_w_per_m_k": {"100 K": 0.405, "150 K": 0.724, "200 K": 1.02, "250 K": 1.28, "300 K": 1.49, "400 K": 1.8, "500 K": 2.0, "600 K": 2.13}, "notes_on_the_results": {"cautions": ["In this cell, halving or doubling the Gaussian changes the value at 100 K by 22%."]}}, "notes_on_the_results": {"remarks": ["3 of the 6 melts ended with crystallites or stacked layers, and are left out."]}, "run_times": ["r²SCAN+rVV10 relaxation, perturbation theory and Allen–Feldman sums in our DFT code (108 atoms): 354 s on 16 vCPUs (AMD EPYC)."]}